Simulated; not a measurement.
{"formula": "Sr3Mn2N4", "space_group": "Pnna", "property": "Bader charges", "method": {"name": "r²SCAN, with Bader's analysis of the density", "program": "our DFT code", "known_error": "In our tests on over 100 crystals, our DFT code's and VASP's mean charges of an element differed by 0.01 e in the median, and by about 0.3 e at most, in perchlorates, where our DFT code's match a calculation with all the electrons."}, "notes": ["Sites are numbered by element in the order of the structure's list, and are given only where an element's atoms differ by 0.05 e or more.", "A Bader charge is not an oxidation state: in a salt it's usually smaller, and in an alloy it also counts how the atoms share the space.", "Our own script averages the atoms' charges, and gives any maximum of the density on a bond between two like atoms of a non-metal or metalloid to those atoms.", "The remaining notes are on the crystal's structure and ground state.", "r²SCAN can choose the wrong magnetic order, or give one to a crystal that really has none."], "caution": "The crystal's structure or ground state is in some doubt; see the notes after the results.", "structure": {"cell": {"a": 5.852, "b": 10.029, "c": 9.561}, "sites": [["Sr", "4c", 0.25, 0, 0.0993], ["Sr", "8e", 0.1075, 0.1581, 0.4151], ["Mn", "4c", 0.25, 0, 0.7659], ["Mn", "4d", 0.6323, 0.25, 0.25], ["N", "8e", 0.0138, 0.0818, 0.666], ["N", "8e", 0.1397, 0.6382, 0.6304]], "relaxed_in": "r²SCAN", "starting_structure": "a calculated one from the Materials Project"}, "values": {"mean_charges_e": {"Sr": 1.42, "Mn": 1.18, "N": -1.65}, "charges_of_unlike_sites_e": {"Mn1": 1.35, "Mn2": 1.0, "N1": -1.68, "N2": -1.63}, "mean_basin_volumes_Å3": {"Sr": 17.7, "Mn": 11.3, "N": 16.2}}, "ground_state": {"method": "r²SCAN", "program": "our DFT code", "energy_above_hull_meV_per_atom": 9, "magnetic_order": "antiferromagnetic"}, "notes_on_the_results": {"notes": ["The remaining notes are on the crystal's structure and ground state.", "Without a U, the gap in r²SCAN of a compound with moments on an open d shell can be several times too narrow."]}, "run_times": {"this_property": ["Our DFT code, r²SCAN single point with Bader charges (72 atoms, 96 k-points, spin-polarised): 11 min on 16 vCPUs (AMD EPYC)."]}}